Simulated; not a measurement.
{"formula": "NaGeWO5", "space_group": "C2/c", "property": "Bader charges", "method": {"name": "r²SCAN+U (U = 3 eV on W), with Bader's analysis of the density", "program": "our DFT code", "known_error": "In our tests on over 100 crystals, our DFT code's and VASP's mean charges of an element differed by 0.01 e in the median, and by about 0.3 e at most, in perchlorates, where our DFT code's match a calculation with all the electrons."}, "notes": ["Sites are numbered by element in the order of the structure's list, and are given only where an element's atoms differ by 0.05 e or more.", "A Bader charge is not an oxidation state: in a salt it's usually smaller, and in an alloy it also counts how the atoms share the space.", "Our own script averages the atoms' charges, and gives any maximum of the density on a bond between two like atoms of a non-metal or metalloid to those atoms.", "The values leave out spin–orbit coupling.", "The remaining notes are on the crystal's structure and ground state.", "The gap in r²SCAN+U may be too narrow, but a U on Mo or W can also open a gap in a crystal that is really a metal.", "The magnetic orders were compared without spin–orbit coupling, which is strong on W, and can change which is lowest.", "r²SCAN+U can choose the wrong magnetic order, or give one to a crystal that really has none.", "A U can give moments to a compound with one d electron that really has none, as it does the metal SrVO₃, and VO₂, whose ions really pair."], "values": {"mean_charges_e": {"Na": 0.9, "Ge": 2.48, "W": 2.97, "O": -1.27}, "charges_of_unlike_sites_e": {"O1": -1.21, "O2": -1.28, "O3": -1.29}, "mean_basin_volumes_Å3": {"Na": 8.8, "Ge": 7.9, "W": 9.5, "O": 15.1}}, "structure": {"cell": {"a": 6.788, "b": 8.934, "c": 7.372, "beta": 114.51}, "sites": [["Na", "4e", 0, 0.3265, 0.25], ["Ge", "4e", 0, 0.6861, 0.25], ["W", "4a", 0, 0, 0], ["O", "4e", 0, 0.0603, 0.25], ["O", "8f", 0.1009, 0.2058, 0.6089], ["O", "8f", 0.196, 0.4379, 0.9065]], "relaxed_in": "r²SCAN+U (U = 3 eV on W)", "starting_structure": "a calculated one from the Alexandria database"}, "ground_state": {"method": "r²SCAN+U", "program": "our DFT code", "energy_above_hull_meV_per_atom": 14, "magnetic_order": "antiferromagnetic"}, "run_times": {"this_property": ["Our DFT code, r²SCAN+U single point with Bader charges (32 atoms, 120 k-points, spin-polarised): 2.2 min on 16 vCPUs (Intel Xeon)."]}}